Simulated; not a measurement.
{"formula": "HfAs2O7", "space_group": "P2_1/c", "property": "point defect", "of": {"defect": "interstitial O"}, "method": {"name": "r²SCAN supercell at one k-point, searched from several starting structures in PBEsol, corrected for its size, and set against HSE06's band edges", "program": "VASP 6.6.1, with our DFT code for the band edges and the permittivity, and pydefect 0.10.1 for the correction"}, "notes": ["Charges from +2 to −2 were calculated, in a supercell of 80 atoms whose images lie 10.2 Å apart. There, at one mean-value k-point, away from Γ, VASP relaxed 16 defect structures with PBEsol, and then, with r²SCAN, the best at each charge that the defect held. A relaxation stops, often at its first step in the second functional, once it is predicted to gain under 4 meV more in the first or 8 meV in the second, and that gain is counted. One that runs out of steps may have up to 50 meV left. The size correction (after Kumagai and Oba) uses a static permittivity of 8.0 to 8.5 by axis.", "Each charge's spin was chosen at a k-point that splits degenerate levels, and in PBEsol unless another came close there, so a higher one may be the true one. Only its likeliest places were calculated, so a lower one may have been missed. Only the nearest neighbours are listed, so longer bonds may be left out.", "The remaining notes are on the crystal's structure and ground state.", "The gap in r²SCAN is typically 20 to 30% too narrow, by our tests."], "caution": "Some of these results are doubtful; see the notes after them.", "values": {"stable_charges": null, "transition_levels": null, "formation_energy_with_fermi_level_at_valence_band_top_eV": null, "formation_energy_with_fermi_level_in_mid_gap_eV": null}, "structure": {"cell": {"a": 5.423, "b": 13.27, "c": 10.186, "beta": 121.48}, "sites": [["Hf", "4e", 0.1314, 0.1531, 0.345], ["As", "4e", 0.2828, 0.6865, 0.5653], ["As", "4e", 0.3901, 0.0204, 0.69], ["O", "4e", 0.0191, 0.6768, 0.3828], ["O", "4e", 0.1395, 0.5282, 0.2186], ["O", "4e", 0.1822, 0.7457, 0.1666], ["O", "4e", 0.2676, 0.1197, 0.5729], ["O", "4e", 0.3294, 0.5623, 0.6314], ["O", "4e", 0.4036, 0.2233, 0.9112], ["O", "4e", 0.4621, 0.0665, 0.3649]], "relaxed_in": "r²SCAN", "starting_structure": "a guess, made by putting other elements into another crystal's structure, and relaxing or resizing it with learned potentials"}, "ground_state": {"method": "r²SCAN", "program": "our DFT code", "energy_above_hull_meV_per_atom": 0, "magnetic_order": "none"}, "notes_on_the_results": {"notes": ["The band edges are HSE06's, by our DFT code, 6.2 eV apart. Aligned by the mean electrostatic potential, HSE06's valence-band top lies 0.82 eV below r²SCAN's, and its conduction-band bottom 0.47 eV above r²SCAN's, whose gap is 4.95 eV with the supercell's settings. These values leave out spin–orbit coupling, which hardly changes the ground state's gap. Unless it is said below, a deep level stays put while those edges move, so its depth changes by that edge's shift.", "The defect's levels aren't settled, since at a charge of −2 a run didn't finish or didn't settle.", "The study goes on without counting those runs of the defect, so none of the numbers below is settled. As the Fermi level rises through the gap, the defect's charge goes from +2 to +1, then 0, then −1, then −2. (+2/+1) lies 0.63 eV above the valence-band top and 5.62 eV below the conduction-band bottom. (+1/0) lies 1.89 eV above the valence-band top and 4.36 eV below the conduction-band bottom. (0/−1) lies 3.04 eV above the valence-band top and 3.21 eV below the conduction-band bottom. (−1/−2) lies 3.15 eV above the valence-band top and 3.09 eV below the conduction-band bottom.", "At a charge of −2, it has 1 As at 1.76 Å and 1 Hf at 2.04 Å, and 2 O atoms have moved 0.6 to 0.8 Å away from it. At a charge of −1, with one unpaired electron and 92% of the atoms' spin on two O, it has 1 As at 1.82 Å, 1 Hf at 2.09 Å and 1 O at 2.11 Å. At a charge of 0, it has 1 O at 1.50 Å. At a charge of +1, with one unpaired electron and 92% of the atoms' spin on two O, it has 1 O at 1.35 Å. At a charge of +2, it has 2 O at 1.45 to 1.53 Å.", "Formation energy, not settled: 3.02 eV with the Fermi level in mid-gap (0.59 eV at the valence-band top and −3.20 eV at the conduction-band bottom), under the conditions of growth that favour the defect most, with a chemical potential, counted from the element at 0 K, of −1.10 eV for O, in equilibrium with O₂ gas at 1000 K and 1 bar. Under the conditions that favour it least, it costs 0.31 eV more. Where the energy is below zero, the defect would form until it had moved the Fermi level.", "At a charge of −2 the defect can capture a hole from the valence-band top, which frees 3.15 eV. Its luminescence isn't settled, since its levels aren't, so these numbers are only for information. The atoms then move, by 3.4 amu^½ Å in mass-weighted distance, and give 1.25 eV to phonons, so the emission peaks at 1.90 eV. Of that relaxation, 0.32 eV is the correction for the cell's size, mostly for the ions' polarisation beyond it. The motion and its forces are only those within the cell. By the forces that set off that motion, the phonons' mean energy is 53 meV, and so the Huang–Rhys factor is 24. That makes the band 0.61 eV wide at half its height in the cold, and 0.69 eV at 300 K. The two states' parabolas cross 0.72 eV up, which is the classical barrier to capture without light. Any error in HSE06's gap passes into these energies.", "At a charge of −2 at least one starting structure didn't settle, or rearranged the whole cell, and is left out."], "on_the_method": {"known_error": "This sort of defect wasn't checked systematically, but donors' levels deeper than 0.1 eV were 0.4 eV from measured ones on average, and anion vacancies' 0.6 eV; formation energies were 0.5 eV off for Schottky and Frenkel pairs, nearly all in halides, and a like calculation of neutral oxygen vacancies was 0.8 eV off."}}, "run_times": {"this_property": ["Our DFT code, r²SCAN single point (40 atoms, 24 k-points): 13 s on 16 vCPUs (AMD EPYC).", "Our DFT code, HSE06 single point (40 atoms, 12 k-points): 2.5 min on 32 vCPUs (AMD EPYC).", "Our DFT code, r²SCAN single point with band energies (40 atoms, 40 k-points, bands at 4 k-points): 18 s on 16 vCPUs (AMD EPYC).", "Our DFT code, r²SCAN DFPT Γ-point phonons, permittivity and Born charges with their ground state (40 atoms, 24 k-points, further k-points of its own for the field's response): 3.9 min on 16 vCPUs (AMD EPYC).", "pydefect, finite-size charge corrections, 16 runs: 2 to 3 s each on 4 vCPUs, summing to 39 s.", "Its runs, timed or not, include those on the perfect crystal, and any on an element, but not those behind its hull of competing phases."]}}